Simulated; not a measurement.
{"step": "CCO* → CO* + C*", "face": "W(110)", "about": "Part of a network of reactions for the thermal atomic layer deposition of W on itself. The slab was cut from the crystal at rev-vdW-DF2's lattice (a = 3.172 Å), and is 6.7 Å thick, with its lowest 50% of atoms held. In rev-vdW-DF2's tests of this slab with Cl, CO and an adatom, a finer k-mesh than the energies' moved an energy of adsorption by up to 0.04 eV (2.1%), a wider cell (where the site was the same) by 0.010 eV (0.5%), and more held layers by 0.02 eV (0.8%), where the percentages are of those energies' mean size.", "method": "Plane-wave PAW DFT in our DFT code. rev-vdW-DF2 made the structures and vibrations, from starts that learned potentials proposed, and r²SCAN+rVV10, optB88-vdW and RPBE are single points on those structures. optB88-vdW is close kin to rev-vdW-DF2, so their agreement shows little, and RPBE has no dispersion, so it binds large fragments too weakly. A star marks what is adsorbed. Each fragment is alone in its cell on a clean face, where a film that grows is crowded and rough. Energies are electronic, with no zero-point energy unless they say so. The slab is W64, with its lowest 32 atoms held, in a cell of 1.14 nm² by 22.5 Å, with a dipole correction. Its k-mesh is 3×3 for structures and 3×3 for energies, which are extrapolated from a Gaussian smearing of 0.2 eV. Each energy had a search for lower electronic states. rev-vdW-DF2's also tested for a magnet, and the other methods have spin only where it found one. Wavenumbers are with the slab held still, so by the reduced mass the stretch of a bond to one of its atoms is too low, by up to about half where that atom is much the lighter. Reactants and products are each at their lowest found, and apart, from runs that aren't among those timed here. Atoms count as bonded within 1.22 times the sum of their covalent radii plus 0.1 Å, and hollows of different stacking aren't told apart.", "search": "The learned potential PET-MAD began 18 scans and 40 guesses with the bonds half made, and refined the lowest, which it also tried at 24 other places. Another learned potential climbed from 32 copies of the lowest tops. DFT tried 2 of the lowest paths, and a lower one may exist. Moves between sites and conformers are taken to be faster than the step. One calculator jumped between all these structures, which is the likely cause of any warning on its trajectory's energy.", "known_errors": ["Against 15 barriers of small molecules on Ru, Rh, Ir and NiAl, derived from measurements (three are those of functionals that match molecular beams, one of them RPBE), the mean absolute error was 0.41 eV (46% of the mean size) in rev-vdW-DF2, 0.50 (55%) in r²SCAN+rVV10, 0.35 (39%) in optB88-vdW and 0.16 (18%) in RPBE. On average rev-vdW-DF2 put the 7 from the gas 0.56 eV (77%) too low, the 5 splittings on the surface 0.29 eV (31%) too low and the 3 recombinations 0.28 eV (22%) too high. In rev-vdW-DF2, 29 differences between them of over 0.2 eV (0.87 on average) were 58% off, and 86% had the right sign. So rev-vdW-DF2 missed our pass mark (0.2 eV and 25%, with differences under 50% off and 85% right in sign). RPBE met it. Trends between faces are barely tested. No measured case had a halogen, a precursor or a large ligand, or was on Mo or a silicide.", "No measured case had B, Si, P, a bare cluster or a C–C scission, and the error in an energy of formation grows with each atom.", "A random 162 steps were searched again on PET-MAD alone, about three times as hard and from another seed. In rev-vdW-DF2 its top was over 0.1 eV lower (about 14% of a typical barrier) in 24, and that much higher in 11. Only 10 of the lower ones were converged saddles that lead to the products, and those were at most 0.5 eV lower.", "As a test of the program alone, VASP made r²SCAN+rVV10 single points on the same structures for 1099 steps of smaller fragments without spin. Its barriers differed from our DFT code's by a mean 0.004 eV (0.6% of their mean size), and by at most 0.03."], "outcome": "The top is a saddle that was converged on DFT's forces, with a negative curvature along its mode. DFT relaxations from its two sides gave the structures before and after it. Those could stop at 0.05 eV/Å, so either may be a shelf and no true minimum.", "top_above_the_reactants_eV": {"rev-vdW-DF2": 0.83, "r²SCAN+rVV10": 0.89, "optB88-vdW": 0.77, "RPBE": 0.62, "range": "0.27 eV, 35% of their mean size (0.12 eV without RPBE)"}, "reaction_energy_eV": {"rev-vdW-DF2": -0.27, "r²SCAN+rVV10": -0.43, "optB88-vdW": -0.26, "RPBE": -0.22, "range": "0.21 eV, 71% of their mean size (0.17 eV without RPBE)", "signs": "agree"}, "rates": {"about": "By transition-state theory, at kT/h over the highest in free energy of the top and the two sides, with no tunnelling, diffusion or count of equivalent paths. Where two fragments meet, a constant is per site, and is to be multiplied by both coverages. The adsorbate's atoms vibrate harmonically on a rigid slab, with imaginary modes and those under 50 cm⁻¹ raised to that, which understates the entropy of what is loosely bound.", "°C": [200, 300, 400], "forward": {"rev-vdW-DF2_zero_point_change_to_the_top_eV": -0.04, "rev-vdW-DF2_prefactor_over_the_top_at_300_°C_per_s": "3.1e+13", "log10_rate_constant_per_s": {"rev-vdW-DF2": [4.9, 6.5, 7.6], "r²SCAN+rVV10": [4.3, 6.0, 7.1], "optB88-vdW": [5.6, 7.0, 8.0], "RPBE": [7.2, 8.3, 9.2], "range": [2.9, 2.3, 2.1], "range_without_RPBE": [1.3, 1.0, 0.9]}}, "backward": {"rev-vdW-DF2_zero_point_change_to_the_top_eV": -0.01, "rev-vdW-DF2_prefactor_over_the_top_at_300_°C_per_s": "1.4e+13", "log10_rate_constant_per_s": {"rev-vdW-DF2": [1.5, 3.6, 5.0], "r²SCAN+rVV10": [-0.9, 1.6, 3.4], "optB88-vdW": [2.3, 4.2, 5.6], "RPBE": [4.3, 5.9, 7.0], "range": [5.2, 4.3, 3.6], "range_without_RPBE": [3.2, 2.6, 2.2]}}}, "in_rev-vdW-DF2": {"apart": {"CCO*": "C to 3 W (×2); O to 1 W", "C*": "C to 5 W", "CO*": "C to 2 W; O to 1 W"}, "along_the_path": {"before": {"eV_against_the_top_on_the_structures_mesh": -0.59, "parting_C1–C2_Å": 1.32, "bonded": "C to 3 W"}, "top": {"eV_against_the_top_on_the_structures_mesh": 0.0, "parting_C1–C2_Å": 1.76, "bonded": "C to 4 W; C to 1 W"}, "after": {"eV_against_the_top_on_the_structures_mesh": -0.89, "parting_C1–C2_Å": 3.5, "bonded": "C to 4 W; C to 3 W"}}, "at_the_top": {"bonds_to_the_slab_Å": {"C1–W(s)": [2.04, 2.04, 2.37, 2.64], "C2–W(s)": [2.11]}, "own_bonds_Å": {"C1–C2": 1.76, "C2–O3": 1.18}, "bader_charge_e": -1.34, "bader_charges_e": {"C1": -1.04, "C2": 0.78, "O3": -1.08}, "work_function_eV": {"clean": 5.02, "with_it": 5.43}, "d_band_centre_of_the_bonded_atoms_when_clean_eV": 0.0, "largest_move_of_a_slab_atom_Å": 0.13, "wavenumbers_cm-1": "393i 58 133 287 392 419 563 643 1818", "structure_Å": "C1 0.00 0.00 1.20; C2 -1.21 0.86 2.14; O3 -1.25 0.88 3.32; W(s) 1.07 1.25 0.00; W(s) 1.94 -1.37 0.06; W(s) -1.73 1.22 0.13; W(s) -0.82 -1.43 0.00"}}, "run_times": ["a search for a fragment's poses with the learned potential PET-MAD (67 atoms): 325 s on 16 vCPUs (Intel Xeon).", "a search for a step's saddles with the learned potential PET-MAD (67 atoms): 914 s on 16 vCPUs (Intel Xeon).", "rev-vdW-DF2 search for a saddle and its ends in our DFT code, with the learned potential PET-MAD choosing the steps (67 atoms): 1,831 s on 16 vCPUs (Intel Xeon).", "rev-vdW-DF2 relaxation of a slab in our DFT code (64 atoms): 78 s on 16 vCPUs (Intel Xeon).", "rev-vdW-DF2 single point on a slab in our DFT code, with a search for lower electronic states, 3 runs (64 to 67 atoms): 35 to 337 s each on 16 vCPUs (AMD EPYC).", "r²SCAN+rVV10 single point on a slab in our DFT code, with a search for lower electronic states, 2 runs (64 to 67 atoms): 116 to 196 s each on 16 vCPUs (AMD EPYC, Intel Xeon).", "optB88-vdW single point on a slab in our DFT code, with a search for lower electronic states, 2 runs (64 to 67 atoms): 75 to 154 s each on 16 vCPUs (AMD EPYC, Intel Xeon).", "RPBE single point on a slab in our DFT code, with a search for lower electronic states, 2 runs (64 to 67 atoms): 36 to 47 s each on 16 vCPUs (AMD EPYC).", "searches for saddles and their ends with a learned potential, and not DFT (67 atoms): 9 s on one shared H100.", "rev-vdW-DF2 force constants of an adsorbate by finite differences in our DFT code (67 atoms): 843 s on 16 vCPUs (Intel Xeon)."]}